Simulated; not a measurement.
{"formula": "LiCeSn2", "space_group": "Cmcm", "property": "altermagnetism and spin splitting", "method": {"name": "r²SCAN", "program": "dft", "known_error": "Its classing of a given order agreed with a second analysis for all 137 antiferromagnets in our tests, so it is as sure as the calculated order and structure."}, "notes": ["These values belong to the calculated collinear order, which may well not be the real one, and another order would have others.", "The values leave out spin–orbit coupling.", "The remaining notes are on the crystal's structure and ground state.", "A real form can lie above another if it is made at high pressure or temperature. DFT can also misrank two forms, as r²SCAN puts rutile above anatase, and hcp Co above bcc.", "r²SCAN leaves the 4f electron of trivalent Ce at the Fermi level, which can make an insulator a metal. A partly filled 4f shell has several states in r²SCAN, and a calculation can end in one that is up to 0.1 eV per atom above the lowest.", "r²SCAN can give a metal moments that are too large, or that the real one lacks, and can choose the wrong order."], "caution": "The crystal's structure or ground state is in some doubt; see the notes after the results.", "values": {"is_altermagnet": false, "largest_spin_moment_within_a_sphere_μB": 1.08}, "structure": {"cell": {"a": 4.559, "b": 19.09, "c": 4.555}, "sites": [["Li", "4c", 0, 0.176, 0.25], ["Ce", "4c", 0, 0.3927, 0.25], ["Sn", "4c", 0, 0.0433, 0.25], ["Sn", "4c", 0, 0.7502, 0.25]], "relaxed_in": "r²SCAN", "starting_structure": "a calculated one from the Materials Project"}, "ground_state": {"method": "r²SCAN", "program": "dft", "energy_above_hull_meV_per_atom": 6, "magnetic_order": "antiferromagnetic", "kind_of_order_is_decided_in_this_method": false}, "notes_on_the_results": {"notes": ["In the calculated order, spins are parallel out to 4.69 Å, and opposed in all of the Ce–Ce pairs at 6.33 Å and in none at 6.44 Å. The real crystal's pattern can be another.", "It isn't an altermagnet, since a translation takes one spin's atoms to the other's, which makes the two spins' bands the same at every k-point. None of the orders that were searched is one.", "The remaining notes are on the crystal's structure and ground state.", "The crystal lies 6 meV per atom above another structure of this formula, one built by analogy with a form of LiCeGe₂, in space group Pnma.", "The magnetic order is undecided, since the lowest states are too close to rank with confidence."]}}